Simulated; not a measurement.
{"formula": "Ta3Rh4In", "space_group": "Pmma", "property": "orbital make-up of the electronic states", "method": {"name": "r²SCAN, with Löwdin's projections of the states", "program": "our DFT code", "known_error": "In our tests on 61 crystals, our DFT code and VASP agreed within 0.05 eV on a centre and 1 point on a share nine times in ten, but another choice of orbitals often changes a share by 10 to 60% of itself, and typically moves a centre by 0.1 eV, or by 0.3 for an early metal's d and 0.7 for a metal's p."}, "notes": ["Our DFT code projects the states on free atoms' orbitals, made orthogonal by Löwdin's method, and our own script averages over energy, so counts and shares are approximate.", "A shell's centre is the mean energy of the middle 80% of its filled states, over all its element's atoms, and its marks are the means around their 10% and 90% points. Its count includes its share of the bonds, so a formally empty shell has one too.", "Energies are from the Fermi level, and states are counted down to −12 eV, or −17 for Ta 5d, In 5s and In 5p. A shell may have gaps between its marks, so its centre is a mean and needn't be a level. Weight in a distant band can pull a mark far out, and the centre too.", "Densities of states are of both spins, and are converged to about 5%, except beside narrow peaks and in dips. Those at the Fermi level are averaged over about 0.1 eV, so beside a steep edge they take in its tail.", "The rest of the states lies in shells that aren't named, such as most elements' outer s, or in no orbital, as between the atoms. Most metals' empty p shells aren't projected on, so their neighbours' counts and shares take in part of that weight.", "These states are calculated without spin–orbit coupling, which would split In 5p and Ta 5d."], "values": {"filled_shells": {"Ta 5d": {"electrons_per_atom": 3.8, "centre_eV": -2.9, "lower_mark_eV": -5.3, "upper_mark_eV": -0.4}, "Rh 4d": {"electrons_per_atom": 8.3, "centre_eV": -3.21, "lower_mark_eV": -5.0, "upper_mark_eV": -1.3}, "In 5s": {"electrons_per_atom": 1.1, "centre_eV": -7.18, "lower_mark_eV": -8.7, "upper_mark_eV": -2.4}, "In 5p": {"electrons_per_atom": 2.4, "centre_eV": -3.8, "lower_mark_eV": -6.2, "upper_mark_eV": -0.9}}, "states_at_the_fermi_level_per_eV_per_atom": 0.63, "mean_states_per_eV_per_atom_in_ranges_from_the_fermi_level": {"−1.5 to 0 eV": 0.7, "−0.3 to 0 eV": 0.66, "0 to 0.3 eV": 0.6, "0 to 1.5 eV": 0.79}, "shares_at_the_fermi_level_percent": {"Ta 5d": 55, "Rh 4d": 31, "In 5p": 4, "the rest": 10}, "states_at_the_fermi_level_per_eV_per_atom_of_its_element": {"Ta 5d": 0.92, "Rh 4d": 0.39, "In 5s": 0.015, "In 5p": 0.2}}, "structure": {"cell": {"a": 9.159, "b": 5.793, "c": 4.78}, "sites": [["Ta", "2a", 0, 0, 0], ["Ta", "2e", 0.25, 0, 0.392], ["Ta", "2f", 0.25, 0.5, 0.4024], ["Rh", "4h", 0, 0.2456, 0.5], ["Rh", "4k", 0.25, 0.2466, 0.8802], ["In", "2b", 0, 0.5, 0]], "relaxed_in": "r²SCAN", "starting_structure": "a calculated one from the Alexandria database"}, "ground_state": {"method": "r²SCAN", "program": "our DFT code", "energy_above_hull_meV_per_atom": 69, "magnetic_order": "none"}, "notes_on_the_results": {"notes": ["Within 1.5 eV of the Fermi level the density of states, per eV and atom and averaged over about 0.1 eV, is highest (1.19) at +1.40 eV. Within 1.5 eV of the Fermi level it is lowest (0.48) at −1.05 eV."]}, "run_times": {"this_property": ["Our DFT code, r²SCAN single point with density of states (16 atoms, 192 k-points, 1,176-point k-mesh for the density of states): 1.7 min on 16 vCPUs (Intel Xeon)."]}}